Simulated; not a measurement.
{"formula": "CoGa2O4", "space_group": "Imma", "property": "relaxed structure and ground state", "method": {"name": "BEEF-vdW", "program": "VASP 6.6.1", "in_general": "The crystal is relaxed with density functional theory in VASP, a plane-wave PAW code, using BEEF-vdW, a nonlocal van der Waals functional that was trained on molecules, solids and surfaces, with spin. DFT starts from a learned potential's guess (PET-MAD or PET-OMat) where that lies near the starting structure, and from the starting structure too where the guess goes far. A few collinear magnetic orders are tried wherever a moment survives, and the relaxation keeps the starting symmetry unless such an order lowers it. All this is at 0 K, for perfectly ordered crystals, without zero-point energy, spin–orbit coupling or a Hubbard U. VASP gives the energies, forces and stresses, and our own optimiser moves the atoms and the cell, with the stress corrected for the finite cutoff.", "caveats": ["The ground state's runs didn't search the filling of the open d or f shell, so a state of lower energy, perhaps with a gap, may have been missed.", "The real crystal is a cubic spinel with somewhat over half its Co on octahedral sites, mixed with Ga, and the rest on tetrahedral ones. This is an ordered model with all of it on octahedral sites, in Imma, whose a and b axes lie at 45° to the cube's."]}, "structure": {"cell": {"a": 5.848, "b": 6.039, "c": 8.522}, "sites": [["Co", "4c", 0.25, 0.25, 0.25], ["Ga", "4a", 0, 0, 0], ["Ga", "4e", 0, 0.25, 0.6347], ["O", "8h", 0, 0.0055, 0.2352], ["O", "8i", 0.2356, 0.25, 0.9994]], "relaxed_in": "BEEF-vdW", "starting_structure": "a calculated one from the Alexandria database", "before_relaxation": {"space_group": "Imma", "cell": {"a": 5.86, "b": 6.003, "c": 8.452}, "sites": [["Co", "4c", 0.25, 0.25, 0.25], ["Ga", "4a", 0, 0, 0], ["Ga", "4e", 0, 0.25, 0.6348], ["O", "8h", 0, 0.0065, 0.2361], ["O", "8i", 0.2352, 0.25, 0.9984]]}}, "values": {"volume_Å3_per_atom": 10.75, "density_g_per_cm3": 5.79, "formation_energy_eV_per_atom": -1.5, "band_gap_eV": 0.05, "least_direct_gap_eV": 0.13, "magnetic_order": "antiferromagnetic", "net_spin_moment_μB_per_formula_unit": 0.0, "largest_atomic_spin_moment_μB": 2.49}, "notes_on_the_results": {"notes": ["Relaxed CoGa₂O₄: space group Imma, 14 atoms in the primitive cell, 10.75 Å³ per atom, 5.79 g/cm³", "Neighbours: Co has 6 O (4 at 2.08 and 2 at 2.14 Å) [CoO₆ octahedron, angles 85 to 95°]. Ga1 has 6 O (2 at 2.00 and 4 at 2.04 Å) [GaO₆ octahedron, angles 85 to 95°]. Ga2 has 4 O (2 at 1.90 and 2 at 1.92 Å) [GaO₄ tetrahedron]. O1 has 2 Ga at 1.90 and 2.00 Å and 2 Co at 2.08 Å. O2 has 3 Ga (1 at 1.92 and 2 at 2.04 Å) and 1 Co at 2.14 Å. The shortest Co–Co distance is 2.92 Å, Co–Ga 2.99 Å and Ga–Ga 3.02 Å.", "Formation energy: −1.500 eV per atom, from ferromagnetic hcp Co (space group P6_3/mmc), α-Ga (space group Cmce) and O₂ molecules.", "Magnetism: antiferromagnetic, with no net moment. Spins are parallel out to 2.92 Å, and opposed in half of the Co–Co pairs at 5.22 Å and in none at 5.85 Å. The spins form alternating (011) layers, 4.9 Å apart. The moments within atomic spheres, whose radii are about 0.4 of each atom's shortest bond and so grow with it, are Co ±2.49, O1 ±0.11, O2 ±0.04 μB.", "This is the lowest state found from nine collinear starts. On the structure to which parallel spins first relaxed, rougher runs with fewer k-points give the states these energies in meV per Co, by the share of Co–Co pairs that are opposed: this order (none at 2.94 Å and half at 5.22 Å), −21; all at 2.94 Å and none at 5.22 Å, −17.7; all at 2.94 Å and half at 5.22 Å, −17.0; all at 2.94 Å and all at 5.22 Å, −7.1; parallel, 0. With each relaxed and with the full k-points, this state lies 11.1 meV per Co below parallel spins. The list leaves out further states, from +28 up.", "Parallel spins gain 13.0 meV per Co by a distortion that changes the crystal's symmetry, to which an opposed order led, and the comparison allows for that.", "This order strains the crystal by up to 0.3% and shifts atoms by up to 0.02 Å, which is averaged out in the structure above.", "Band gap (BEEF-vdW): 0.05 eV, indirect. The least direct gap is 0.13 eV. That is in the zone of the magnetic cell, which is twice as large as the crystal's primitive cell and folds its bands."]}, "run_times": {"this_calculation": ["The learned potential PET-OMat, first guess at the structure, which DFT may not use (14 atoms): 7 s on 4 vCPUs (AMD EPYC).", "VASP, BEEF-vdW single point, 7 runs (14 atoms): from 44 s (3×3×3 k-mesh, spin-polarised, light settings) to 69 min (300 k-points, spin-polarised) on 16 vCPUs, summing to 1.9 h.", "VASP, BEEF-vdW single point, 11 runs (28 atoms, spin-polarised): from 3.1 min (54 k-points, light settings) to 27 min (192 k-points) on 32 vCPUs, summing to 2.1 h.", "The learned potential PET-OMat, finite-difference Hessian to precondition DFT's relaxation, 3 runs: from 10 s to 15 s (both of those: 28 atoms) on 4 vCPUs (AMD EPYC), summing to 36 s.", "VASP, BEEF-vdW relaxation (14 atoms, 5×5×5 k-mesh, spin-polarised, 3 steps): 70 min on 16 vCPUs (Intel Xeon).", "VASP, BEEF-vdW relaxation, 2 runs (28 atoms, 64 k-points, spin-polarised, 3 steps): 15 to 25 min each on 32 vCPUs.", "VASP, BEEF-vdW single point with band energies (28 atoms, 192 k-points, bands at 170 k-points, spin-polarised): 44 min on 32 vCPUs (Intel Xeon).", "Together these used 162 vCPU-hours."]}}